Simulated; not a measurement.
{"formula": "PdAu2F6", "space_group": "P-1", "property": "relaxed structure and formation energy", "method": {"name": "r²SCAN+rVV10", "program": "our DFT code", "known_error": "On layered crystals in our tests, it missed measured formation enthalpies by 0.08 eV per atom and volumes by 1.9% on average; but in 131 F-rich crystals, r²SCAN+rVV10, mostly without a U, made every volume smaller than the measured one, by 6% on average. Its competing phases and elements may have used any of our builds. Put on one zero, their energies agreed within 0.13 meV per atom in nine of ten, but about one magnetic run in fifty ended in another state."}, "notes": ["The values with spin–orbit coupling rest on a further run, with no atom moved. All the others leave it out. In our tests on six compounds, our DFT code and VASP differed by 0.01 eV per atom on average in the coupling's effect on the formation energy.", "The hull is built from a list of measured and predicted phases of these elements, in the same method. Most of those were relaxed by a learned potential and then loosely by DFT, which in a few left the potential's cell as it was.", "In our tests the cohesive energies of 22 transition metals missed by 0.4 eV per atom on average, and a compound carries its elements' errors in proportion.", "A label such as F1 counts that element's sites, in the structure's order.", "The formation energy is relative to fcc Pd (ferromagnetic in r²SCAN+rVV10, unlike the real metal; the moments lower that metal by about 10 meV per Pd atom), fcc Au and F₂ molecules.", "Our list of phases has no other structure of this formula, so none was compared."], "caution": "Some of these results are doubtful; see the notes after them.", "structure": {"cell": {"a": 4.407, "b": 4.638, "c": 6.352, "alpha": 75.46, "beta": 91.36, "gamma": 90.79}, "sites": [["Pd", "1a", 0, 0, 0], ["Au", "2i", 0.4215, 0.5895, 0.6621], ["F", "2i", 0.0682, 0.3106, 0.7228], ["F", "2i", 0.2401, 0.139, 0.379], ["F", "2i", 0.3252, 0.7474, 0.9416]], "relaxed_in": "r²SCAN+rVV10", "before_relaxation": {"source": "a calculated one from the Alexandria database", "space_group": "P-1", "cell": {"a": 4.399, "b": 4.76, "c": 6.978, "alpha": 77.6, "beta": 85.47, "gamma": 88.98}, "sites": [["Pd", "1a", 0, 0, 0], ["Au", "2i", 0.4202, 0.5757, 0.6641], ["F", "2i", 0.0812, 0.2775, 0.737], ["F", "2i", 0.2494, 0.145, 0.388], ["F", "2i", 0.3126, 0.7217, 0.9373]]}}, "values": {"formation_energy_eV_per_atom": -1.139, "energy_above_hull_meV_per_atom": 50, "cohesive_energy_eV_per_atom": 3.07, "band_gap_eV": 0.5, "gap_is_direct": false, "least_direct_gap_eV": 0.6, "density_g_per_cm3": 8.12, "volume_Å3_per_atom": 13.96, "magnetic_order": "none", "formation_energy_with_spin_orbit_eV_per_atom": -1.149, "band_gap_with_spin_orbit_eV": 0.51, "least_direct_gap_with_spin_orbit_eV": 0.63, "dimensions_of_bonding": 2, "is_polar": false, "nearest_neighbours_Å": {"Au–F": 1.92, "Pd–F": 1.96}, "neighbours": {"Pd": "6 F (2 at 1.96, 2 at 2.00 and 2 at 2.82 Å) [PdF₄ square; 2 more F at 3.23 Å]", "Au": "5 F (3 at 1.92 to 2.14 and 2 at 2.82 to 2.84 Å) and 1 Au at 2.52 Å [4 more F at 3.12 to 3.17 Å]", "F1": "1 Au at 1.99 Å and 1 Pd at 2.00 Å (Au–F–Pd 126°)", "F2": "1 Au at 1.92 Å and 1 Pd at 2.82 Å (Au–F–Pd 116°)", "F3": "1 Pd at 1.96 Å and 2 Au at 2.14 and 2.82 Å"}, "shortest_distances_of_other_pairs_Å": {"Pd–Au": 3.55}, "lowest_mixture_of_other_formulas": [{"formula": "Au3F8", "space_group": "P2_1/c", "share_of_atoms": 0.458, "formation_energy_eV_per_atom": -1.137, "structure_is_from": "the Materials Project"}, {"formula": "PdF3", "space_group": "R-3", "share_of_atoms": 0.444, "formation_energy_eV_per_atom": -1.502, "structure_is_from": "our own calculations"}, {"formula": "Au", "share_of_atoms": 0.097}], "energy_above_that_mixture_meV_per_atom": 50}, "notes_on_the_results": {"notes": ["DFT reaches this structure both by itself and after a learned potential has taken the relaxation's first steps. No distortion of lower symmetry was looked for, except any that an order of spins or orbitals brings, so the crystal may be unstable against one.", "With a gap as narrow as this crystal's, r²SCAN+rVV10 can put the wrong valley lowest, as it does in Ge.", "Through its 6 F, Pd shares corners with 10 Au. Through its 5 F, Au shares edges with 2 Au, and corners with 5 Pd.", "The strongest bonds, judged by their lengths, form layers, and the shortest contact between those is F–F at 2.68 Å.", "No moments survive from a start with parallel spins.", "The band gap is indirect, from Γ to a point near k = (0.18, 0.05, −0.36). The least direct gap lies at the zone-boundary point k = (0, 0, 0.5). Here k is in the reciprocal axes of the conventional cell.", "In r²SCAN+rVV10, a gap as narrow as this crystal's is often half the real one, or less."]}, "run_times": {"relaxation_and_ground_state": ["The learned potential PET-MAD, first guess at the structure, which DFT may not use (9 atoms): 17 s on 4 vCPUs (Intel Xeon).", "Our DFT code, r²SCAN+rVV10 single point, 3 runs (9 atoms): from 12 s (96 k-points) to 22 s (72 k-points, spin-polarised) on 4 vCPUs (AMD EPYC), summing to 54 s.", "Our DFT code, r²SCAN+rVV10 single point, 3 runs (9 atoms): from 11 s (384 k-points) to 13 s (320 k-points) on 16 vCPUs (AMD EPYC), summing to 36 s.", "Our DFT code, r²SCAN+rVV10 relaxation, 6 runs (9 atoms): from 6 s (160 k-points, 2 steps) to 26 s (144 k-points, 17 steps) on 16 vCPUs (AMD EPYC), summing to 84 s.", "Our DFT code, r²SCAN+rVV10 single point with band energies, 2 runs (9 atoms, 192 k-points): 5 s (bands at 45 k-points) and 13 s (bands at 467 k-points) on 16 vCPUs (AMD EPYC).", "Our DFT code, r²SCAN+rVV10+SOC single point with band energies (9 atoms, 96 k-points, bands at 15 k-points): 11 s on 16 vCPUs (AMD EPYC).", "Together these used 44 vCPU-minutes."]}}